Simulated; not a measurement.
{"formula": "Ga1.917Ag0.083O3", "space_group": "C2/m", "property": "random alloy", "of": {"alloy": "(Ga1-xAgx)2O3", "x": 0.042}, "method": {"name": "r²SCAN on a special quasirandom cell of 60 atoms, at 0 K and without the entropy of mixing; the gap is HSE06's without spin–orbit coupling, from that cell's highest filled level to its lowest empty one", "program": "The DFT code, and icet 4.0 for the arrangement", "known_error": "We have no test on such magnets, and in our tests on 44 magnetic insulators of 3d metals HSE06 missed the measured gap by 0.7 eV on average."}, "notes": ["The gap is that of one small arrangement, whose outermost levels may lie on a few atoms, so it can differ in a larger cell.", "In our tests two codes' mixing energies differed by up to 1.3 meV per atom, which here would be 0.08 eV in the interaction parameter.", "Without a U, r²SCAN's gap in a compound with moments on an open d shell can be several times too narrow, or missing.", "The cell holds a single Ag atom, so it shows an isolated impurity and no clusters.", "The distances are means over each shared site's 4 or 6 nearest atoms.", "Ag could take 2 kinds of site, and which it prefers wasn't sought.", "The formation energy is relative to α-Ga, fcc Ag and O₂ molecules."], "caution": "Some of these results are doubtful; see the notes after them.", "values": {"band_gap_eV": 2.18, "mixing_energy_meV_per_atom": 8.7, "interaction_parameter_eV_per_shared_site": 0.544, "formation_energy_eV_per_atom": -1.985, "net_spin_moment_μB_per_atom": 0.03, "mean_sizes_of_spin_moments_in_atomic_spheres_μB": {"Ag": 0.79}, "density_g_per_cm3": 5.96, "volume_Å3_per_atom": 10.63, "volume_above_vegards_law_percent": 0.2, "mean_nearest_neighbour_distances_Å": {"Ga–O": 1.93, "Ag–O": 2.15}}, "structure": {"cell": {"a": 12.301, "b": 3.054, "c": 5.822, "beta": 103.67}, "sites": [[{"Ga": 0.958, "Ag": 0.042}, "4i", 0.0906, 0, 0.2955], [{"Ga": 0.958, "Ag": 0.042}, "4i", 0.3417, 0, 0.1847], ["O", "4i", 0.1645, 0, 0.6082], ["O", "4i", 0.1729, 0, 0.064], ["O", "4i", 0.4949, 0, 0.755]], "relaxed_in": "r²SCAN", "starting_structure": "one between the relaxed Ga2O3 and Ag2O3, both begun in the structure of Ga2O3, which is a measured one from the Crystallography Open Database"}, "ground_state": {"method": "r²SCAN", "program": "dft", "energy_above_hull_meV_per_atom": 23}, "notes_on_the_results": {"notes": ["Ag2O3 keeps this space group, but differs much from Ga2O3 in its atoms' places or its cell's shape, and the mixing energy and Vegard's law are taken from that form.", "By a learned potential, Ag2O3 would distort in this structure and gain 94 meV per atom. Its energy and volume leave that out, while the alloy's cell was free to distort, so the mixing energy may be too low, and the departure from Vegard's law may be the distortion's.", "Among measured and predicted phases the hull is of Ga2O3 (C2/m), AgGaO2 (P6_3/mmc) and solid O2 (C2/m), and lies 14 meV per atom below those end members.", "Neither end member was found to have moments, and the cell was started with parallel spins on Ag. Another cell, which was started without spin, gave a mixing energy of 13.1 meV per atom, at x = 0.0417. No other start was tried, so a lower state may exist.", "The structure is the supercell's average, in Ga2O3's symmetry, and the atoms lie up to 0.18 Å from its sites. A learned potential took the relaxation's first steps, and DFT finished it."]}, "run_times": {"this_property": ["r²SCAN single point, 2 runs (10 atoms): 12 s (405 k-points) and 21 s (96 k-points, spin-polarised) on 4 vCPUs (Intel Xeon).", "r²SCAN relaxation (10 atoms, 96 k-points, 6 steps): 25 s on 4 vCPUs (Intel Xeon).", "r²SCAN single point with band energies, 3 runs (10 atoms, 96 k-points): from 13 s (bands at 34 k-points) to 35 s (bands at 179 k-points) on 4 vCPUs (Intel Xeon), summing to 63 s.", "The learned potential PET-MAD, first guess at the structure, which DFT may not use (10 atoms): 12 s on 4 vCPUs (AMD EPYC).", "r²SCAN single point, 13 runs (10 atoms): from 6 s (144 k-points, light settings) to 24 s (144 k-points, spin-polarised, light settings) on 4 vCPUs (Intel Xeon), summing to 3.4 min.", "r²SCAN single point, 7 runs: from 6 s (20 atoms, 80 k-points, spin-polarised, light settings) to 4.5 min (60 atoms, 150 k-points, spin-polarised) on 16 vCPUs, summing to 6.8 min.", "r²SCAN relaxation, 6 runs: from 3 s (10 atoms, 120 k-points, 2 steps) to 5.0 min (60 atoms, 72 k-points, spin-polarised, 4 steps) on 16 vCPUs, summing to 9.3 min.", "r²SCAN single point with band energies, 3 runs: from 9 s (10 atoms, 392 k-points, bands at 451 k-points) to 12 min (60 atoms, 150 k-points, bands at 140 k-points, spin-polarised) on 16 vCPUs, summing to 16 min.", "The learned potential PET-OMat, relaxations of the shaken end members, with the choice of their supercell (60 atoms): 53 s on 4 vCPUs (Intel Xeon).", "icet and the learned potential PET-OMat, search for a special quasirandom structure, and its relaxation to start DFT from (60 atoms): 34 s on 4 vCPUs (Intel Xeon).", "r²SCAN relaxation, unconverged, 2 runs (60 atoms, 72 k-points, 6 steps): 4.1 to 4.5 min each on 16 vCPUs (Intel Xeon).", "HSE06 single point with band energies (60 atoms, 12 k-points, bands at 4 k-points, spin-polarised): 2.4 min on 32 vCPUs (Intel Xeon).", "Together these used 13 vCPU-hours.", "Its runs, timed or not, include those on its pure end members."]}}